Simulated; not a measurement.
{"formula": "Ba2MoO4", "space_group": "Immm", "property": "relaxed structure and formation energy", "method": {"name": "r²SCAN+U (U = 2.7 eV on Mo)", "program": "our DFT code", "known_error": "On oxides and halides with a U in our tests, it missed measured formation enthalpies by 0.03 eV per atom and volumes by 1% on average. Its competing phases and elements may have used any of our builds. Put on one zero, their energies agreed within 0.13 meV per atom in nine of ten, but about one magnetic run in fifty ended in another state."}, "notes": ["A learned potential took the relaxation's first steps, and DFT finished it. No distortion of lower symmetry was looked for, except any that an order of spins or orbitals brings, so the crystal may be unstable against one.", "The hull is built from a list of measured and predicted phases of these elements, in the same method. Most of those were relaxed by a learned potential and then loosely by DFT, which in a few left the potential's cell as it was.", "The energies of the metals with a U, and of O₂, F₂ and Cl₂, each have a shift that is fitted to measured formation enthalpies.", "The states at the Fermi level are averaged over about 0.1 eV.", "A label such as O1 counts that element's sites, in the structure's order.", "The formation energy is relative to bcc Ba, Mo's fitted energy and O₂'s fitted energy.", "In r²SCAN+U, our DFT code puts Mo₂O₃, of which our lists have no measured sample, 0.2 eV per Mo below a mixture of Mo and MoO₂, with the metal at its fitted energy. VASP, whose U acts on other orbitals, puts it 0.1 eV above. So the energy of a reaction in which trivalent Mo changes its valence is unsure by a few tenths of an eV per Mo, which can bear on the energy above the hull. The U also works against Mo–Mo bonds, and removes the pairs of MoO₂'s measured structure.", "r²SCAN+U can choose the wrong magnetic order, or give one to a crystal that really has none.", "With a U, an order of the d orbitals can distort a crystal far more than it really does."], "caution": "Some of these results are doubtful; see the notes after them.", "structure": {"cell": {"a": 3.971, "b": 4.116, "c": 13.548}, "sites": [["Ba", "4i", 0, 0, 0.3523], ["Mo", "2a", 0, 0, 0], ["O", "2b", 0, 0.5, 0.5], ["O", "2d", 0.5, 0, 0.5], ["O", "4i", 0, 0, 0.155]], "relaxed_in": "r²SCAN+U (U = 2.7 eV on Mo)", "before_relaxation": {"source": "a calculated one, made by putting other elements into a structure from the Materials Project or the Crystallography Open Database and relaxing it with the learned potential PET-OMat", "space_group": "I4/mmm", "cell": {"a": 4.163, "c": 13.438}, "sites": [["Ba", "4e", 0, 0, 0.3556], ["Mo", "2a", 0, 0, 0], ["O", "4c", 0, 0.5, 0], ["O", "4e", 0, 0, 0.1536]]}}, "values": {"formation_energy_eV_per_atom": -2.72, "energy_above_hull_meV_per_atom": 14, "band_gap_eV": 0.0, "states_at_fermi_level_per_eV_per_atom": 0.11, "unenhanced_sommerfeld_coefficient_mJ_per_K2_per_mol_of_atoms": 0.26, "density_g_per_cm3": 6.52, "volume_Å3_per_atom": 15.81, "magnetic_order": "antiferromagnetic", "kind_of_order_is_decided_in_this_method": false, "net_moment_μB_per_formula_unit": 0.0, "dimensions_of_bonding": 3, "is_polar": false, "nearest_neighbours_Å": {"Mo–O": 1.99, "Ba–O": 2.67}, "neighbours": {"Ba": "9 O at 2.67 to 2.87 Å", "Mo": "6 O (2 at 1.99, 2 at 2.06 and 2 at 2.10 Å) [MoO₆ octahedron]", "O1": "2 Mo at 1.99 Å (180° apart) and 4 Ba at 2.87 Å", "O2": "2 Mo at 2.06 Å (180° apart) and 4 Ba at 2.82 Å", "O3": "1 Mo at 2.10 Å and 5 Ba (1 at 2.67 and 4 at 2.86 Å)"}, "shortest_distances_of_other_pairs_Å": {"Ba–Mo": 3.49, "Ba–Ba": 3.97, "Mo–Mo": 3.97}, "lowest_mixture_of_other_formulas": [{"formula": "Ba3Mo2O7", "space_group": "I4/mmm", "share_of_atoms": 0.857, "formation_energy_eV_per_atom": -2.705, "structure_is_by_analogy": true}, {"formula": "BaO", "space_group": "Fm-3m", "share_of_atoms": 0.143, "formation_energy_eV_per_atom": -2.833, "structure_is_from": "the Materials Project"}], "energy_above_that_mixture_meV_per_atom": 3}, "notes_on_the_results": {"notes": ["The crystal's relaxation began in space group I4/mmm with 7 atoms in the primitive cell, and didn't keep that symmetry.", "Through its 9 O, Ba shares faces with 5 Ba and 4 Mo, edges with 4 Ba, and corners with 8 Ba and 1 Mo. Through its 6 O, Mo shares faces with 8 Ba, and corners with 2 Ba and 4 Mo (Mo–O–Mo 180°).", "The crystal lies 14 meV per atom above another structure of this formula, one from Alexandria in space group Immm too but with its atoms arranged differently. That structure has a formation energy of −2.735 eV per atom and 15.9 Å³ per atom, and is listed with 28 atoms in its primitive cell. On its own mesh of k-points, that structure's gap is 1.1 eV in r²SCAN+U (a full calculation may find another magnetic order, and a gap that differs by about 1 eV).", "The magnetic order is undecided, since the states that were compared may fill their orbitals differently.", "Against the structure on which the magnetic orders were first compared, the lowest one's relaxation strains the crystal by up to 1.9%.", "Occupations of the d shells' natural orbitals, out of 1 for each spin, with U = 2.7 eV on Mo: Mo, majority 0.97, 0.70, 0.68, 0.36, 0.33 and minority 0.33, 0.30, 0.21, 0.20, 0.19.", "The electrons with a U may settle in several states, and this is the lowest that a search found in this cell. The orbitals with a U have less symmetry than the starting structure, and the atoms were free to follow.", "Its electrons could fill whole bands, but these overlap the next by at least 1.56 eV.", "The crystal comes out as a metal with its U, which suits insulators: a U favours moments, and an order of charges or orbitals that would open a gap can be missed."]}, "run_times": {"relaxation_and_ground_state": ["Our DFT code, r²SCAN+U single point, 24 runs: from 6 s (14 atoms, 24 k-points, spin-polarised, light settings) to 28 s (7 atoms, 800 k-points, spin-polarised) on 4 vCPUs, summing to 4.2 min.", "Our DFT code, r²SCAN+U single point, 6 runs (spin-polarised): from 9 s (28 atoms, 64 k-points, light settings) to 20 s (28 atoms, 128 k-points, light settings) on 16 vCPUs (AMD EPYC), summing to 87 s.", "Our DFT code, r²SCAN+U search for the lowest filling of the orbitals, 3 runs (spin-polarised, light settings): from 6 s (14 atoms, 12 k-points) to 20 s (7 atoms, 32 k-points) on 4 vCPUs, summing to 34 s.", "Our DFT code, r²SCAN+U relaxation, 4 runs (spin-polarised): from 12 s (7 atoms, 800 k-points, 4 steps) to 21 s (7 atoms, 336 k-points, 8 steps) on 16 vCPUs, summing to 63 s.", "Our DFT code, r²SCAN+U single point (14 atoms, 128 k-points, spin-polarised, light settings): 22 s on 4 vCPUs (AMD EPYC).", "Our DFT code, r²SCAN+U single point (28 atoms, 108 k-points, spin-polarised, light settings): 30 s on 16 vCPUs (Intel Xeon).", "Our DFT code, r²SCAN+U single point with band energies (14 atoms, 432 k-points, bands at 282 k-points, spin-polarised): 35 s on 16 vCPUs (AMD EPYC).", "Together these used 78 vCPU-minutes."]}}